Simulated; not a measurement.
{"formula": "CrPO2", "space_group": "P2/c", "property": "magnetic ground state among collinear orders", "method": {"name": "r²SCAN+U (U = 1 eV on Cr)", "program": "dft", "known_error": "On oxides and halides with a U in our tests, it told rightly whether a magnet has a net moment or is an antiferromagnet in 158 of 184, missed measured ordered moments by 0.3 μB on average, and gave an order to 10 of 11 that really have none. Its competing phases and elements may have used any of our builds. Put on one zero, their energies agreed within 0.13 meV per atom in nine of ten, but about one magnetic run in fifty ended in another state."}, "notes": ["The moments are spins alone, and a site's is that within a sphere whose radius is about 0.4 of its atom's shortest bond."], "caution": "Some of these results are doubtful; see the notes after them.", "values": {"magnetic_order": "antiferromagnetic", "kind_of_order_is_decided_in_this_method": true, "net_moment_μB_per_formula_unit": 0.0, "site_moments_μB": {"Cr": [2.38, -2.38]}, "list_of_orders_from_another_structure_or_filling": [{"order": "the ground state's order (spins opposed in 2/3 of the Cr–Cr pairs at 2.94 Å, 1/3 at 5.09 Å and 1/3 at 6.26 Å)", "energy_meV_per_magnetic_atom": -16.1}, {"order": "spins opposed in 2/3 of the Cr–Cr pairs at 2.94 Å, 1/3 at 5.09 Å and 2/3 at 6.26 Å", "energy_meV_per_magnetic_atom": -15.6}, {"order": "spins opposed in 2/3 of the Cr–Cr pairs at 2.94 Å, 1/3 at 5.09 Å and half at 6.26 Å", "energy_meV_per_magnetic_atom": -14.8}, {"order": "spins opposed in 2/3 of the Cr–Cr pairs at 2.94 Å, 2/3 at 5.09 Å and 1/3 at 6.26 Å", "energy_meV_per_magnetic_atom": -14.7}, {"order": "parallel spins", "energy_meV_per_magnetic_atom": 0}]}, "structure": {"cell": {"a": 6.327, "b": 2.873, "c": 5.105, "beta": 106.2}, "sites": [["Cr", "2e", 0, 0.2318, 0.25], ["P", "2f", 0.5, 0.6462, 0.25], ["O", "4g", 0.1726, 0.277, 0.6397]], "relaxed_in": "r²SCAN+U (U = 1 eV on Cr)", "starting_structure": "a calculated one from the Alexandria database"}, "ground_state": {"method": "r²SCAN+U", "program": "dft", "energy_above_hull_meV_per_atom": 444}, "notes_on_the_results": {"notes": ["By their coarse meshes of k-points, the list's energies can be several meV off.", "The runs in the list of orders had another structure, spin state or filling of the orbitals than the ground state, so their energies don't measure the coupling of its spins.", "The crystal's relaxation began in space group R-3m with 4 atoms in the primitive cell, and didn't keep that symmetry.", "Another structure of this formula, one from Alexandria in space group C2/m, lies 107 meV per atom below the crystal.", "Spins are opposed in all of the Cr–Cr pairs at 2.88 Å and in none at 2.98 Å. The spins form (010) layers 1.3 to 1.5 Å apart, two up and two down.", "This is the lowest state found from ten collinear starts. The list's distances and energies, per Cr, are from rougher runs with fewer k-points, on the structure to which parallel spins first relaxed. With the two compared states relaxed and with the full k-points, this state lies 50 meV per Cr below parallel spins. The list leaves out further states, from −13.8 up.", "This order ends lower than in the list, after a relaxation that strains the crystal by up to 2.3% and shifts atoms by up to 0.31 Å.", "Parallel spins gain 24 meV per Cr by a distortion that changes the crystal's symmetry, to which an opposed order led, and the comparison allows for that.", "The electrons with a U may settle in several states, and this is the lowest that a search found in this cell.", "The crystal comes out as a metal with its U, which suits insulators: a U favours moments, and an order of charges or orbitals that would open a gap can be missed."]}}